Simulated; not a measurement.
{"formula": "SrSi(BO3)2", "space_group": "R-3", "property": "lattice thermal conductivity", "of": {"temperature_K": 600}, "method": {"name": "the phonons' Boltzmann equation with three-phonon, four-phonon and isotope scattering, and wave-like tunnelling between branches, on forces from r²SCAN", "program": "The DFT code, phono3py 4.13 and FourPhonon 1.3, with our own scripts for the force constants", "known_error": "In our test of r²SCAN near 300 K on 44 crystals that are bonded in three dimensions, it lay typically 13% above single crystals' measured values and 50% above polycrystals', and one in ten was off by a factor of 2."}, "notes": ["The crystal is taken as perfectly ordered, and any mixing of its elements on one kind of site, as in a solid solution, would usually lower the conductivity, and greatly if their masses differ widely.", "The conductivity is a mean over directions, for the perfect lattice as it is at 0 K, whether or not that survives to this temperature.", "The force constants were fitted to the forces in 142 randomly displaced supercells, with Born charges found by perturbation theory with r²SCAN.", "The strongest bonds set the cubic forces' share, which says little of a loosely held atom.", "The carriers' medians are weighted by the heat that each mode carries, and that of the free path needn't be the product of the other two. These medians follow whichever modes still carry the heat, so more scattering can raise them.", "The carriers' speed along a direction is only its part that way, and the figures that name no direction are of the mean.", "Branches are counted from the lowest at each wavevector.", "The phonons' mesh has 1,089 wavevectors, and a listed mode's share of the heat is that of all its equivalent wavevectors together. The modes nearest Γ also stand for the longer waves that the mesh misses, so their shares, and those of the lowest frequencies, depend on the mesh.", "Tunnelling between branches is in the conductivity, and is left out of the shares of the heat and of the medians.", "Wavevectors q are in the reciprocal axes of the conventional cell.", "The remaining notes are on the crystal's structure and ground state.", "The gap in r²SCAN is typically 20 to 30% too narrow, by our tests."], "structure": {"cell": {"a": 4.688, "c": 16.048}, "sites": [["Sr", "3a", 0, 0, 0], ["Si", "3b", 0, 0, 0.5], ["B", "6c", 0, 0, 0.2268], ["O", "18f", 0.01, 0.4205, 0.8984]], "relaxed_in": "r²SCAN", "starting_structure": "a calculated one from the Open Quantum Materials Database"}, "values": {"conductivity_W_per_m_K": 5.8, "conductivity_by_axis_W_per_m_K": {"a": 7.1, "b": 7.1, "c": 3.1}, "isotopically_pure_conductivity_W_per_m_K": 5.8, "conductivity_in_100_nm_grains_W_per_m_K": 4.7, "conductivity_by_axis_within_one_100_nm_grain_W_per_m_K": {"a": 6.0, "b": 6.0, "c": 2.1}, "frequency_below_which_heat_is_carried_in_100_nm_grains_cm-1": {"50%": 146, "90%": 524}, "percent_of_heat_by_the_lowest_three_branches_in_100_nm_grains": 48, "lattice_thermal_diffusivity_mm2_per_s": 1.7, "isochoric_heat_capacity_MJ_per_m3_K": 3.37, "heat_carriers": {"median_free_path_nm": 8.6, "median_speed_km_per_s": 4.0, "median_lifetime_ps": 2.7, "percent_of_heat_capacity_that_carries_half_the_heat": 1.5}, "heat_carriers_along_the_best_direction": {"median_speed_km_per_s": 3.2, "median_lifetime_ps": 1.8, "percent_of_heat_capacity_that_carries_half_the_heat": 1.5}, "heat_carriers_along_the_worst_direction": {"median_speed_km_per_s": 3.1, "median_lifetime_ps": 7.6, "percent_of_heat_capacity_that_carries_half_the_heat": 0.17}, "frequency_below_which_heat_is_carried_cm-1": {"50%": 95, "90%": 462}, "percent_of_heat_by_frequency_cm-1": {"0 to 100": 52, "100 to 200": 16, "200 to 300": 11, "300 to 400": 7, "400 to 500": 5, "500 to 600": 4, "600 to 700": 2, "over 700": 3}, "percent_of_heat_by_branch": {"1": 19, "2": 20, "3": 18, "4": 4, "5": 7, "6": 4, "7 to 30": 28}, "modes_that_carry_the_most_heat": [{"branch": 3, "at": "q = (1/11, 0, 0)", "equivalent_wavevectors": 6, "frequency_cm-1": 71, "speed_km_per_s": 8.9, "lifetime_ps": 7.4, "percent_of_heat": 4.6}, {"branch": 2, "at": "q = (1/11, 0, 0)", "equivalent_wavevectors": 6, "frequency_cm-1": 45, "speed_km_per_s": 5.8, "lifetime_ps": 15, "percent_of_heat": 4.0}, {"branch": 3, "at": "q = (0, 0, 1/3)", "equivalent_wavevectors": 2, "frequency_cm-1": 42, "speed_km_per_s": 6.0, "lifetime_ps": 41, "percent_of_heat": 3.9}, {"branch": 2, "at": "q = (1/11, 0, 1/3)", "equivalent_wavevectors": 6, "frequency_cm-1": 43, "speed_km_per_s": 5.4, "lifetime_ps": 17, "percent_of_heat": 3.3}, {"branch": 3, "at": "q = (0, 1/11, 1/3)", "equivalent_wavevectors": 6, "frequency_cm-1": 76, "speed_km_per_s": 7.9, "lifetime_ps": 6.5, "percent_of_heat": 2.8}, {"branch": 1, "at": "q = (1/11, 0, 1/3)", "equivalent_wavevectors": 6, "frequency_cm-1": 39, "speed_km_per_s": 4.1, "lifetime_ps": 22, "percent_of_heat": 2.6}, {"branch": 2, "at": "q = (0, 1/11, 1/3)", "equivalent_wavevectors": 6, "frequency_cm-1": 51, "speed_km_per_s": 6.3, "lifetime_ps": 9.6, "percent_of_heat": 2.6}, {"branch": 3, "at": "q = (1/11, 0, 1/3)", "equivalent_wavevectors": 6, "frequency_cm-1": 82, "speed_km_per_s": 8.1, "lifetime_ps": 5.6, "percent_of_heat": 2.5}], "heat_capacity_weighted_anharmonic_linewidth_percent_of_frequency": 2.8, "cubic_forces_at_classical_thermal_displacements_percent_of_harmonic": 17, "four_phonon_percent_of_heat_carrying_phonons_scattering": 11, "tunnelling_percent_of_conductivity": 10}, "ground_state": {"method": "r²SCAN", "program": "dft", "energy_above_hull_meV_per_atom": 85, "magnetic_order": "none"}, "notes_on_the_results": {"notes": ["The conductivity would be 11% higher without four-phonon scattering, and 1% lower in the relaxation-time approximation.", "Our own correction for the longest sound waves, which phono3py's mesh samples poorly, gives 11% of the conductivity.", "The grains' walls are taken to scatter every phonon. The conductivity in grains includes 0.59 W/(m K) of tunnelling, which was calculated again with the walls' scattering added to the modes' widths. The values by axis within one grain include tunnelling.", "Tunnelling isn't calculated again for the mean values without four-phonon scattering and with one isotope of each element, but is held at 0.59 W/(m K).", "By the fitted force constants, the lowest optical mode at Γ is 140 cm⁻¹, moving the atoms mostly perpendicular to c, with 61% of its kinetic energy on Sr and 28% on O; and the lowest mode of the waves that double the cell, at q = (0, 0, 3/2), is 95 cm⁻¹, moving the atoms mostly perpendicular to c, with 66% of its kinetic energy on O, 19% on Si and 14% on B. A mode can be low because its atoms are heavy, so these shares needn't show which atom is held most loosely.", "A separate calculation of its harmonic spectrum, by frozen waves, found no imaginary mode at its own wavevectors."]}, "run_times": {"this_property": ["Drawing of randomly displaced supercells: 1 s on 4 vCPUs (AMD EPYC).", "r²SCAN single point, 140 runs: from 4 s (30 atoms, 6 k-points) to 25 s (50 atoms, 2×2×2 k-mesh) on 4 vCPUs, summing to 24 min.", "r²SCAN single point, 6 runs (50 atoms, 12 k-points): 6 to 31 s each on 16 vCPUs (Intel Xeon), summing to 72 s.", "r²SCAN DFPT permittivity and Born charges with their ground state (10 atoms, 100 k-points, further k-points of its own for the field's response): 6 s on 16 vCPUs (Intel Xeon).", "phono3py and FourPhonon, phonon Boltzmann transport with three-phonon scattering and randomly sampled four-phonon processes, after a fit of force constants to given forces (10 atoms, 1,089 three-phonon q-points): 3.3 min on 16 vCPUs (Intel Xeon).", "Together these used 2.8 vCPU-hours."]}}